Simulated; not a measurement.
{"formula": "Zn6Ga5Al", "space_group": "C2/m", "property": "Bader charges", "method": {"name": "r²SCAN, with Bader's analysis of the density", "program": "our DFT code", "known_error": "In our tests on over 100 crystals, our DFT code's and VASP's mean charges of an element differed by 0.01 e in the median, and by about 0.3 e at most, in perchlorates, where our DFT code's match a calculation with all the electrons."}, "notes": ["Sites are numbered by element in the order of the structure's list, and are given only where an element's atoms differ by 0.05 e or more.", "A Bader charge is not an oxidation state: in a salt it's usually smaller, and in an alloy it also counts how the atoms share the space.", "Our own script averages the atoms' charges, and gives any maximum of the density on a bond between two like atoms of a non-metal or metalloid to those atoms.", "Electrons between the atoms, as in an electride, count as an atom's unless the density has a maximum there."], "structure": {"cell": {"a": 5.274, "b": 9.002, "c": 8.276, "beta": 102.46}, "sites": [["Zn", "4i", 0.257, 0, 0.7515], ["Zn", "8j", 0.2472, 0.3362, 0.7499], ["Ga", "2a", 0, 0, 0], ["Ga", "4g", 0, 0.3299, 0], ["Ga", "4h", 0, 0.1665, 0.5], ["Al", "2d", 0, 0.5, 0.5]], "relaxed_in": "r²SCAN", "starting_structure": "a calculated one from the Alexandria database"}, "values": {"mean_charges_e": {"Zn": -0.07, "Ga": -0.08, "Al": 0.84}, "charges_of_unlike_sites_e": {"Ga1": -0.06, "Ga2": -0.06, "Ga3": -0.12}, "mean_basin_volumes_Å3": {"Zn": 15.6, "Ga": 17.1, "Al": 12.6}}, "ground_state": {"method": "r²SCAN", "program": "our DFT code", "energy_above_hull_meV_per_atom": 77, "magnetic_order": "none"}, "run_times": {"this_property": ["Our DFT code, r²SCAN single point with Bader charges (12 atoms, 512 k-points): 29 s on 16 vCPUs (Intel Xeon)."]}}